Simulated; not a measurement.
{"title": "On fluorinated bixbyite In₂O₃(111), with 3.4 F per nm², one In atom takes 3 NMe₂ in exchange for the surface's halide", "sort": "ligand exchange", "process": "A model of a step in thermal atomic layer etching. Materials and reagents are varied systematically, so this pair needn't be a known or workable etch.", "surface": "fluorinated bixbyite In₂O₃(111), with 3.4 F per nm². The reacting atom is one of the top In atoms, chosen for its bonds to F. It starts with 3 O and 3 F as neighbours, of which no F is terminal.", "notation": "Each energy is that of its equation's right side less the left, so it's negative where energy is released. What isn't in square brackets is a gas. NMe₂ is dimethylamide.", "series": [{"series": "On fluorides and fluorinated surfaces, a metal atom takes 3 NMe₂ in exchange for the surface's halide", "what_changes": "the surface", "here": "fluorinated bixbyite In₂O₃(111), with 3.4 F per nm²"}, {"series": "On fluorinated bixbyite In₂O₃(111), with 3.4 F per nm², one In atom takes 3 of an anionic ligand in exchange for the surface's halide", "what_changes": "the ligand", "here": "NMe₂"}, {"series": "On fluorinated bixbyite In₂O₃(111), with 3.4 F per nm², one In atom takes one NMe₂ after another", "what_changes": "their number", "here": 3}, {"series": "On fluorides and fluorinated surfaces, a metal atom takes as many NMe₂ as its valence", "what_changes": "the surface", "here": "fluorinated bixbyite In₂O₃(111), with 3.4 F per nm²"}], "method": {"slab": "The slab was cut from the bulk crystal, with 3 trilayers, of which the lowest is held. Some of the top layer's O were each exchanged for two F, at places that were sought with the learned potential PET-MAD and ranked in r²SCAN+rVV10. Its back has the same ending, which is held too. For this record DFT relaxed all but the 43 held atoms of the slab's 126 (In₄₈O₆₆F₁₂), in a periodic cell of 14.32 by 14.32 Å at 120° (1.78 nm²) that is 27.5 Å high.", "dft": "Plane-wave PAW DFT in our DFT code, with a cutoff of 570 eV (around which the plane waves fade out), a 2×2 mesh of k-points shifted from Γ by 0.5 and 0.5 of a step, Gaussian smearing of 0.02 eV and a dipole correction. Each gas is one molecule in a box, at the same cutoff. Structures were converged on r²SCAN+rVV10's own forces, to 0.03 eV/Å unless a doubt says otherwise, by our optimiser, in which a learned potential only chooses the next point. Each energy is then a single point with a search for lower electronic states, magnetic ones included. The values in HSE06-D3(BJ), rev-vdW-DF2, RPBE and ωB97M-V are such single points on r²SCAN+rVV10's structures, and not those methods' own minima or saddles. RPBE has no dispersion term, so can put a state that dispersion binds, as it does a large adsorbed molecule, far too high.", "search": "Each changed surface was searched with the potential PET-MAD-S 1.6, learned from r²SCAN without spin, with D3(BJ) added, in 432 to 576 relaxations from random starts, short hot dynamics, ligands placed anew and hops of anions. Only forms in which every ligand is whole and bonded to the reacting atom, and no other metal atom has moved by over 1.6 Å, were counted. Those counts include a deeper search, from new starts and with more moves of anions, for the surface with 2 NMe₂ on its In atom and 2 F fewer, the surface with 3 NMe₂ on its In atom and 3 F fewer and the surface without its In atom and 3 F. The vacancy was also searched without the limit on moves, which gained 0.1 eV at most. Molecules' shapes and spins were searched with the learned potential OrbMol-v2. DFT relaxed the lowest one or few of each, and its own lowest is given. A lower form may exist."}, "known_errors": ["This sort missed our check against the temperatures at which chlorosilanes and TiCl₄ begin to etch fluoride powders, which tests only an order. Over 17 cases, the energy of an atom's whole removal from one flat face in r²SCAN+rVV10 put 28 of 38 like pairs (74%) in the measured order, where the mark was 75% and chance gives 50%. Those cases rest on seven slabs, and no other ligand or sort of surface was tested.", "A search with twice the effort and another seed led DFT to a form of one of the changed surfaces over 0.1 eV lower in 11 of 46 repeated cases (by up to 1.33 eV). Those repeats were made without any deeper search. On halides, slabs with 1.5 to 2.1 times the atoms changed 12 cases' energies by 0.076 eV on average (2.1% of their mean size), and by at most 0.22. VASP, on the same structures and where it found the same total moments, changed 26 cases' energies by 0.035 eV on average (1.3% of their mean size), and by at most 0.18. A finer k-mesh changed 24 cases' energies by 0.007 eV on average (0.2% of their mean size), and by at most 0.08.", "With two or more ligands on the atom, one search alone can miss a far lower form. ", "Molecules and crystals passed our check of the changes between like cases, against measured or tabulated enthalpies, which include the vibrations that these energies lack. r²SCAN+rVV10's mean errors, with their shares of the enthalpies' mean size, were 0.17 eV (5%) for 19 sublimations of halides, 0.10 eV (9%) for 13 gaseous dimers and adducts, 0.31 eV (33%) for 9 gas reactions that each exchange two to four F for Cl (half of it from InF₃ alone) and 0.33 eV (35%) for 4 reactions that form gaseous acetylacetonates. In the first two groups its values mostly lie above the enthalpies. On r²SCAN+rVV10's structures the four shares were 4, 8, 50 and 52% in HSE06-D3(BJ); 11, 10, 39 and 46% in rev-vdW-DF2; 43, 42, 41 and 53% in RPBE; 4, 5, 35 and 24% in ωB97M-V.", "Energies are electronic ones, extrapolated to no smearing, with no zero-point, thermal or entropy terms and no spin–orbit coupling. They hold for this slab and coverage, and the slab's size wasn't varied for this case.", "These are differences between minima. No barrier was calculated, nor any decomposition of the ligands, and each gas is the one written molecule, though some would condense or form larger ones."], "values": [{"quantity": "energy to take up the last ligand from its acid", "definition": "[the surface with 2 NMe₂ on its In atom and 2 F fewer] + HNMe₂ → [the surface with 3 NMe₂ on its In atom and 3 F fewer] + HF", "eV": {"r²SCAN+rVV10": 1.44, "HSE06-D3(BJ)": 1.32, "rev-vdW-DF2": 1.35, "RPBE": 2.12, "ωB97M-V": 1.4}, "agreement": "The 4 methods with dispersion agree on the sign, and span 0.12 eV, or 8% of r²SCAN+rVV10's value. RPBE, without dispersion, has the same sign as r²SCAN+rVV10."}, {"quantity": "energy for the atom to leave with its ligands", "definition": "[the surface with 3 NMe₂ on its In atom and 3 F fewer] → [the surface without its In atom and 3 F] + In(NMe₂)₃", "eV": {"r²SCAN+rVV10": 5.03, "HSE06-D3(BJ)": 4.78, "rev-vdW-DF2": 4.0, "RPBE": 0.78, "ωB97M-V": 5.15}, "agreement": "The 4 methods with dispersion agree on the sign, and span 1.15 eV, or 23% of r²SCAN+rVV10's value. RPBE, without dispersion, has the same sign as r²SCAN+rVV10."}, {"quantity": "energy for the atom to leave as its plain halide", "definition": "[the starting surface] → [the surface without its In atom and 3 F] + InF₃", "eV": {"r²SCAN+rVV10": 6.65, "HSE06-D3(BJ)": 6.17, "rev-vdW-DF2": 5.54, "RPBE": 3.88, "ωB97M-V": 6.68}, "agreement": "The 4 methods with dispersion agree on the sign, and span 1.14 eV, or 17% of r²SCAN+rVV10's value. RPBE, without dispersion, has the same sign as r²SCAN+rVV10."}, {"quantity": "energy of the whole removal from this site", "definition": "[the starting surface] + 3 HNMe₂ → [the surface without its In atom and 3 F] + In(NMe₂)₃ + 3 HF", "eV": {"r²SCAN+rVV10": 8.45, "HSE06-D3(BJ)": 7.77, "rev-vdW-DF2": 7.16, "RPBE": 6.0, "ωB97M-V": 8.42}, "agreement": "The 4 methods with dispersion agree on the sign, and span 1.29 eV, or 15% of r²SCAN+rVV10's value. RPBE, without dispersion, has the same sign as r²SCAN+rVV10."}, {"quantity": "dimerisation energy of the product", "definition": "2 In(NMe₂)₃ → (In(NMe₂)₃)₂", "eV": {"r²SCAN+rVV10": -2.11, "HSE06-D3(BJ)": -2.04, "rev-vdW-DF2": -1.82, "RPBE": -0.92, "ωB97M-V": -2.2}, "agreement": "The 4 methods with dispersion agree on the sign, and span 0.38 eV, or 18% of r²SCAN+rVV10's value. RPBE, without dispersion, has the same sign as r²SCAN+rVV10."}, {"quantity": "energy to take up the last ligand from another reagent", "definition": "[the surface with 2 NMe₂ on its In atom and 2 F fewer] + Ga(NMe₂)₃ → [the surface with 3 NMe₂ on its In atom and 3 F fewer] + GaF(NMe₂)₂", "eV": {"r²SCAN+rVV10": 0.7, "HSE06-D3(BJ)": 0.64, "rev-vdW-DF2": 0.66, "RPBE": 1.2, "ωB97M-V": 0.7}, "agreement": "The 4 methods with dispersion agree on the sign, and span 0.06 eV, or 9% of r²SCAN+rVV10's value. RPBE, without dispersion, has the same sign as r²SCAN+rVV10."}, {"quantity": "energy of the whole removal from this site by that reagent", "definition": "[the starting surface] + 3 Ga(NMe₂)₃ → [the surface without its In atom and 3 F] + In(NMe₂)₃ + 3 GaF(NMe₂)₂", "eV": {"r²SCAN+rVV10": 6.25, "HSE06-D3(BJ)": 5.73, "rev-vdW-DF2": 5.08, "RPBE": 3.27, "ωB97M-V": 6.32}, "agreement": "The 4 methods with dispersion agree on the sign, and span 1.24 eV, or 20% of r²SCAN+rVV10's value. RPBE, without dispersion, has the same sign as r²SCAN+rVV10."}], "notes": ["In the search for the surface with 2 NMe₂ on its In atom and 2 F fewer, the learned potential met a form 0.86 eV below its own lowest, in which a ligand broke up or bonded to another atom than a metal's, and which DFT didn't calculate. That form was passed over, so the state may be metastable.", "In the search for the surface with 3 NMe₂ on its In atom and 3 F fewer, the learned potential met a form 0.69 eV below its own lowest, in which a ligand was no longer bonded to the reacting atom, and which DFT didn't calculate. That form was passed over, so the state may be metastable."], "states": {"about": "All of these are r²SCAN+rVV10's, unless a key names another method. An atom's number is its place in the cell, and a bonded neighbour is any atom within about 1.3 times the sum of the covalent radii. A slab's gap and edges are those of the whole thin slab at its k-points, surface states and underside included, so they aren't the material's own. Those points omit Γ, so they can overstate even the slab's gap, and serve only to compare states. Where a molecule has no bound empty level, its LUMO is a state of its box. The dipole is the whole cell's, and is positive where its positive end is on top. Numbers differ from state to state. Positions are those of the reacting atom, its ligands and their bonded neighbours, or of the atoms around a vacancy, with the vacuum along +z.", "each": [{"state": "the starting surface", "formula": "In₄₈O₆₆F₁₂", "bonded_neighbours_Å": {"In102": "O85 2.11, O86 2.11, O84 2.11, F122 2.22, F123 2.22, F121 2.22"}, "bonds_that_tie_it_to_the_surface_Å": {"In102": [2.11, 2.11, 2.11, 2.22, 2.22, 2.22]}, "bader_charges_e": {"In102": 2.03}, "gap_eV": {"r²SCAN+rVV10": 1.99, "HSE06-D3(BJ)": 2.96}, "band_edges_from_the_vacuum_eV": {"r²SCAN+rVV10": {"highest_filled": -7.25, "lowest_empty": -5.26}, "HSE06-D3(BJ)": {"highest_filled": -7.94, "lowest_empty": -4.98}}, "dipole_e_Å": 0.04, "positions_Å": "O84 15.99 0.97 12.30; O85 14.33 -1.93 12.30; O86 12.65 0.96 12.30; In102 14.32 0.00 13.16; F121 14.38 1.89 14.32; F122 12.66 -0.89 14.32; F123 15.92 -0.99 14.32"}, {"state": "the surface with 2 NMe₂ on its In atom and 2 F fewer", "formula": "In₄₈C₄H₁₂N₂O₆₆F₁₀", "other_starts_relaxed_by_dft_lie_higher_by_eV": [0.19, 0.19], "bonded_neighbours_Å": {"In102": "O85 2.17, O86 2.17, O84 2.25, F121 2.27, N125 2.31, N134 2.45"}, "bonds_that_tie_it_to_the_surface_Å": {"In102": [2.17, 2.17, 2.25, 2.27]}, "ligands'_bonds_to_metal_atoms_Å": ["NMe₂: N125–In102 2.31, N125–In110 2.24", "NMe₂: N134–In102 2.45, N134–In111 2.18"], "rise_from_its_starting_place_Å": 0.37, "bader_charges_e": {"In102": 1.88, "N125": -1.17, "N134": -1.17, "sum over the ligands": -0.97}, "gap_eV": {"r²SCAN+rVV10": 1.35, "HSE06-D3(BJ)": 2.21}, "dipole_e_Å": 0.64}, {"state": "the surface with 3 NMe₂ on its In atom and 3 F fewer", "formula": "In₄₈C₆H₁₈N₃O₆₆F₉", "bonded_neighbours_Å": {"In102": "O85 2.23, O86 2.23, O84 2.23, N142 2.49, N133 2.49, N124 2.50"}, "bonds_that_tie_it_to_the_surface_Å": {"In102": [2.23, 2.23, 2.23]}, "ligands'_bonds_to_metal_atoms_Å": ["NMe₂: N124–In102 2.50, N124–In110 2.18", "NMe₂: N133–In102 2.49, N133–In109 2.18", "NMe₂: N142–In102 2.49, N142–In111 2.19"], "rise_from_its_starting_place_Å": 0.53, "bader_charges_e": {"In102": 1.79, "N124": -1.17, "N133": -1.17, "N142": -1.17, "sum over the ligands": -1.49}, "gap_eV": {"r²SCAN+rVV10": 1.48, "HSE06-D3(BJ)": 2.34}, "band_edges_from_the_vacuum_eV": {"r²SCAN+rVV10": {"highest_filled": -5.89, "lowest_empty": -4.41}, "HSE06-D3(BJ)": {"highest_filled": -6.48, "lowest_empty": -4.14}}, "dipole_e_Å": 0.82, "positions_Å": "O84 15.97 0.82 12.44; O85 14.21 -1.84 12.44; O86 12.78 1.02 12.44; In102 14.32 0.00 13.69; In109 16.24 2.88 13.49; In110 15.86 -3.10 13.49; In111 10.87 0.22 13.48; N124 15.72 -1.57 15.04; C125 14.84 -2.13 16.09; C126 17.03 -1.41 15.70; H127 13.94 -2.55 15.67; H128 14.58 -1.36 16.83; H129 15.35 -2.94 16.62; H130 17.77 -0.86 15.12; H131 17.47 -2.39 15.91; H132 16.92 -0.88 16.65; N133 14.99 1.99 15.04; C134 14.19 3.04 15.70; C135 15.90 1.51 16.09; H136 14.82 3.92 15.91; H137 13.78 2.69 16.65; H138 13.34 3.41 15.12; H139 16.71 0.94 15.66; H140 15.37 0.90 16.83; H141 16.35 2.36 16.62; N142 12.27 -0.42 15.04; C143 12.22 0.61 16.09; C144 11.75 -1.64 15.70; H145 12.30 1.60 15.66; H146 13.01 0.46 16.83; H147 11.26 0.58 16.62; H148 11.88 -2.56 15.13; H149 12.26 -1.81 16.65; H150 10.68 -1.54 15.90"}, {"state": "HNMe₂", "formula": "C₂H₇N", "bonded_neighbours_Å": {"H1": "N2 1.01"}, "bader_charges_e": {"H1": 0.34, "N2": -1.03}}, {"state": "HF", "formula": "HF", "bonded_neighbours_Å": {"H1": "F2 0.92"}, "bader_charges_e": {"H1": 0.72, "F2": -0.72}}, {"state": "the surface without its In atom and 3 F", "formula": "In₄₇O₆₆F₉", "other_starts_relaxed_by_dft_lie_higher_by_eV": [0.38, 0.4, 0.47], "bonded_neighbours_Å": {"O86": "In110 2.06, In61 2.08, In100 2.13", "O85": "In109 2.06, In59 2.08, In101 2.13", "O84": "In108 2.06, In60 2.08, In99 2.13", "F120": "In110 2.12, In101 2.21", "F121": "In109 2.12, In99 2.21", "In110": "O86 2.06, O92 2.15, O89 2.15, O117 2.16, F120 2.12", "In109": "O85 2.06, O91 2.15, O88 2.15, O119 2.16, F121 2.12", "In108": "O84 2.06, O90 2.15, O87 2.15, O118 2.16, F122 2.12"}, "gap_eV": {"r²SCAN+rVV10": 1.71, "HSE06-D3(BJ)": 2.71}, "dipole_e_Å": 0.43, "positions_Å": "O84 16.06 0.93 12.23; O85 14.26 -1.97 12.23; O86 12.65 1.04 12.23; In108 16.14 2.71 13.27; In109 15.75 -2.93 13.27; In110 11.07 0.22 13.27; F120 12.13 -1.15 14.48; F121 16.41 -1.32 14.48"}, {"state": "In(NMe₂)₃", "formula": "InC₆H₁₈N₃", "bonded_neighbours_Å": {"In1": "N2 2.04, N11 2.04, N20 2.04"}, "bader_charges_e": {"In1": 1.54, "N2": -1.21, "N11": -1.2, "N20": -1.2}, "homo_lumo_gap_eV": {"r²SCAN+rVV10": 2.92, "HSE06-D3(BJ)": 3.79}, "positions_Å": "In1 9.31 7.89 9.99; N2 8.35 8.43 11.70; C3 7.01 7.98 12.01; C4 9.11 8.75 12.89; H5 6.45 8.77 12.53; H6 7.00 7.10 12.66; H7 6.47 7.73 11.10; H8 9.22 7.90 13.58; H9 8.60 9.55 13.46; H10 10.10 9.12 12.64; N11 11.35 7.91 9.96; C12 12.13 7.30 11.01; C13 12.06 7.97 8.71; H14 11.57 7.25 11.94; H15 13.05 7.88 11.19; H16 12.46 6.27 10.76; H17 11.46 8.46 7.94; H18 12.99 8.55 8.83; H19 12.36 6.98 8.32; N20 8.31 8.05 8.22; C21 8.65 7.25 7.07; C22 6.93 8.48 8.20; H23 8.52 7.83 6.14; H24 8.03 6.35 6.97; H25 9.70 6.94 7.10; H26 6.21 7.64 8.19; H27 6.73 9.07 7.29; H28 6.70 9.11 9.06"}, {"state": "InF₃", "formula": "InF₃", "bonded_neighbours_Å": {"In1": "F4 1.92, F3 1.92, F2 1.92"}, "bader_charges_e": {"In1": 2.05, "F4": -0.68}}, {"state": "(In(NMe₂)₃)₂", "formula": "In₂C₁₂H₃₆N₆", "other_starts_relaxed_by_dft_lie_higher_by_eV": [0.06], "bonded_neighbours_Å": {"In1": "N20 2.06, N11 2.08, N2 2.23, N48 2.23", "In29": "N39 2.05, N30 2.07, N48 2.22, N2 2.23"}, "bader_charges_e": {"In1": 1.63, "In29": 1.63, "N48": -1.2}}, {"state": "Ga(NMe₂)₃", "formula": "GaC₆H₁₈N₃", "bonded_neighbours_Å": {"Ga1": "N11 1.81, N20 1.81, N2 1.81"}, "bader_charges_e": {"Ga1": 1.65, "N20": -1.27}}, {"state": "GaF(NMe₂)₂", "formula": "GaC₄H₁₂N₂F", "bonded_neighbours_Å": {"Ga1": "F2 1.76, N3 1.79, N12 1.79"}, "bader_charges_e": {"Ga1": 1.75, "F2": -0.75, "N12": -1.28}}]}, "run_times": ["r²SCAN+rVV10 relaxation in our DFT code, with the learned potential PET-MAD choosing the steps, 13 runs (122 to 150 atoms): 87 to 414 s each on 16 vCPUs (AMD EPYC, Intel Xeon).", "r²SCAN+rVV10 single point in our DFT code, with a search for lower electronic states, 13 runs (122 to 150 atoms): 194 to 426 s each on 16 vCPUs (AMD EPYC, Intel Xeon).", "search for low forms with the learned potential PET-MAD and D3(BJ), 9 runs (122 to 150 atoms): 928 to 3,980 s each on 16 vCPUs (AMD EPYC, Intel Xeon).", "search for low forms with the learned potential PET-MAD and D3(BJ) (126 atoms): 1,986 s on 32 vCPUs (AMD EPYC).", "rev-vdW-DF2 single point in our DFT code, with a search for lower electronic states, 5 runs (122 to 150 atoms): 163 to 359 s each on 16 vCPUs (AMD EPYC).", "RPBE single point in our DFT code, with a search for lower electronic states, 5 runs (122 to 150 atoms): 143 to 240 s each on 16 vCPUs (AMD EPYC).", "HSE06-D3(BJ) single point in our DFT code, with a search for lower electronic states, 4 runs (122 to 150 atoms): 30 to 42 s each on one H200.", "ωB97M-V single point in our DFT code, with a search for lower electronic states, 4 runs (122 to 150 atoms): 99 to 118 s each on one H200.", "search for a molecule's low forms with the learned potential OrbMol-v2, 7 runs (2 to 55 atoms): 16 to 444 s each on 8 vCPUs (AMD EPYC, Intel Xeon).", "r²SCAN+rVV10 relaxation of a molecule in our DFT code, with the learned potential OrbMol-v2 choosing the steps, 8 runs (2 to 56 atoms): 12 to 329 s each on 16 vCPUs (AMD EPYC, Intel Xeon).", "r²SCAN+rVV10 single point of a molecule in our DFT code, with a search for lower electronic states, 3 runs (2 to 10 atoms): 32 to 39 s each on 8 vCPUs (AMD EPYC).", "rev-vdW-DF2 single point of a molecule in our DFT code, with a search for lower electronic states, 3 runs (2 to 10 atoms): 18 to 26 s each on 8 vCPUs (AMD EPYC).", "RPBE single point of a molecule in our DFT code, with a search for lower electronic states, 3 runs (2 to 10 atoms): 9 to 13 s each on 8 vCPUs (AMD EPYC).", "HSE06-D3(BJ) single point of a molecule in our DFT code, with a search for lower electronic states, 3 runs (2 to 10 atoms): 19 to 29 s each on 8 vCPUs (AMD EPYC).", "ωB97M-V single point of a molecule in our DFT code, with a search for lower electronic states, 3 runs (2 to 10 atoms): 58 to 83 s each on 8 vCPUs (AMD EPYC).", "HSE06-D3(BJ) single point in our DFT code, with a search for lower electronic states (122 atoms): 34 s on one H100.", "ωB97M-V single point in our DFT code, with a search for lower electronic states (122 atoms): 114 s on one H100.", "r²SCAN+rVV10 single point of a molecule in our DFT code, with a search for lower electronic states, 5 runs (20 to 56 atoms): 36 to 96 s each on 16 vCPUs (AMD EPYC, Intel Xeon).", "rev-vdW-DF2 single point of a molecule in our DFT code, with a search for lower electronic states, 4 runs (20 to 56 atoms): 24 to 42 s each on 16 vCPUs (AMD EPYC).", "RPBE single point of a molecule in our DFT code, with a search for lower electronic states, 4 runs (20 to 56 atoms): 15 to 27 s each on 16 vCPUs (AMD EPYC).", "HSE06-D3(BJ) single point of a molecule in our DFT code, with a search for lower electronic states, 4 runs (20 to 56 atoms): 11 to 15 s each on one H200.", "ωB97M-V single point of a molecule in our DFT code, with a search for lower electronic states, 4 runs (20 to 56 atoms): 17 to 29 s each on one H200."]}